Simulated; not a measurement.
{"property": "binding energies and charge levels of a defect pair", "host": "crystalline InGaZnO₄, with Ga and Zn ordered in rows", "formula": "InGaZnO4", "space_group": "P2/m", "defect": "Ga on a site of Zn next to an interstitial H", "symbol": "Ga_Zn–H_i", "method": "The defects' values and the gaps are calculated by DFT, and not measured. The main ones are the hybrid HSE06's, with PBE0's and r²SCAN's beside them where those were obtained. The program is the DFT code, a plane-wave PAW code, at 420 eV, with one mean-value k-point in each supercell. In every functional the cell is held at r²SCAN's lattice, and the host's sites and the distances between them are r²SCAN's. At each charge r²SCAN relaxed many starts in the small cell (sites, bonds made or broken, spins and random moves), and the best of those in the main cell. HSE06 then relaxed the best few at the charges that might be stable, with further starts where a carrier might settle on one atom. PBE0, whose gap is wider, relaxed HSE06's lowest states again. Charged cells have Kumagai and Oba's correction (Phys. Rev. B 89, 195205), by our own code, with the static permittivity. Band edges are the perfect crystal's in the same functional, a hybrid's from a coarse mesh plus r²SCAN's change to a fine one, and they aren't shifted to the measured gap. As a check of the size, r²SCAN's lowest structures were relaxed again in the large cell. There is no spin–orbit coupling, dispersion term or vibrational energy. Each run's spin is collinear and fixed. Open shells with no net spin were tried only on dangling bonds in a covalent crystal, or where some moments had turned over by themselves. Holes on separate anions were mostly tried only with parallel spins, so their net spin is undecided.", "known_error": "Against 60 measured levels of pairs, most of them in Si and none a deep one in an oxide, this method's HSE06 missed by 0.09 eV on average and by at most 0.42, so close levels or spins may be in the wrong order, and 14 of the 60 came out metastable or at or beyond a band's edge. Against 18 measured binding energies HSE06 missed by 0.21 eV on average and by at most 0.74, nearly always binding too strongly. Other functionals' values weren't checked against measurements. Levels in wide-gap oxides and nitrides are probably less sure, since they move with the share of exact exchange. The large cell moved about 95% of r²SCAN's levels and bindings by 0.09 eV or less, though it tends to move a layered host's further. Searching 61 defects again, with three times the random moves, found a lower state in HSE06 for 5 of them, by 0.2 to 0.5 eV, and at 7 of 183 stable charges.", "definitions": "The two parts are nearest neighbours of their kinds of site, and an interstitial lies beside its partner or on an atom beside it. A binding energy is the separate parts' energy less the pair's, so it's positive where they attract. At a fixed charge the parts share it in the cheapest way that their counted states allow, which may leave a hole (h⁺) or an electron (e⁻) to the crystal. At a given Fermi level each has its own stable charge, and electrons come and go at that level. A neutral defect is the lowest of its neutral state and its charged ones with their carriers given to the crystal, at the band's edge or self-trapped. Each charge has the lowest sites, shape and spin that were found for it, so a level may join states on unlike sites. Levels are thermodynamic. Stable charges, structures and unlabelled values are HSE06's. A level at or just beyond an edge is of a localised state, and may lie inside the real gap, above all where HSE06's is too narrow. Another functional's values are for the same charges, from its own valence band, and may lie outside its own gap. They're left out where no such state was obtained in it, or its lowest isn't counted. A state isn't counted if a carrier has over 30% of its weight spread on the far half of the atoms, so shallow, hydrogen-like levels are missing, and such a donor or acceptor shows as charged across the gap. Nor is one in which the host breaks down at an extreme charge, by joining its anions with more holes than the parts bring or by further atoms leaving their sites, though most that have a milder charge's shape do count, as do most pairs with v_O at +2. Such states weren't searched in full. A state's energy is its cell's less the perfect cell's, with its electrons exchanged at the valence band's top and no reservoir for its atoms. Its nearest atoms are in Å from its middle. An atom's moment is the spin in its share of the cell, which can be a neighbour's dangling bond's. A small v is a vacancy.", "notes_with_values_in_HSE06_unless_they_name_another_method": [], "band_gap_eV": {"HSE06": 2.98, "PBE0": 3.68, "r2SCAN": 1.78}, "binding_energies": {"at_fixed_charge": [{"reaction": "Ga_Zn(+1) + H_i(+1) → Ga_Zn–H_i(+2)", "binding_eV": {"HSE06": -0.48, "PBE0": -0.48, "r2SCAN": -0.53, "r2SCAN_in_the_large_cell": -0.52}}], "by_fermi_level_in_HSE06": [{"fermi_level": "the valence band's top", "reaction": "Ga_Zn(+1) + H_i(+1) → Ga_Zn–H_i(+2)", "binding_eV": {"HSE06": -0.48}}, {"fermi_level": "mid-gap", "reaction": "Ga_Zn(+1) + H_i(+1) → Ga_Zn–H_i(+2)", "binding_eV": {"HSE06": -0.48}}, {"fermi_level": "the conduction band's bottom", "reaction": "Ga_Zn(+1) + H_i(+1) → Ga_Zn–H_i(+2)", "binding_eV": {"HSE06": -0.48}}], "between_neutral_defects_in_HSE06": {"binding_eV": {"HSE06": -0.48}, "with_their_carriers_in_the_crystal": ["Ga_Zn–H_i(+2)", "Ga_Zn(+1)", "H_i(+1)"]}}, "stable_charges_in_HSE06": [2], "charge_transition_levels": [], "levels_at_or_just_beyond_an_edge_in_HSE06": [{"transition": "(+2/0)", "above_valence_band_eV": {"HSE06": 3.15, "PBE0": 3.54, "r2SCAN": 2.12, "r2SCAN_in_the_large_cell": 2.1}, "below_conduction_band_in_HSE06_eV": -0.17, "below_conduction_band_in_PBE0_eV": 0.14}], "parts_alone": {"Ga_Zn": {"stable_charges_in_HSE06": [1], "charge_transition_levels": []}, "H_i": {"stable_charges_in_HSE06": [1], "charge_transition_levels": []}}, "states": [{"method": "HSE06", "charge": 2, "stable_for_fermi_levels_eV": [0.0, 2.98], "net_spin_μB": 0, "structure": "One Ga lies on a 5-fold site of Zn, with 5 O at 1.85 to 2.29 Å. One H lies between the sites, with 1 O at 0.97 Å. Those two atoms are 2.89 Å apart.", "energy_eV": {"HSE06": -485.596}, "of_which_Kumagai_Oba_correction_eV": 0.563, "nearest_atoms": ["Ga 0.23 1.20 0.77", "H -0.23 -1.20 -0.77", "O -1.13 -1.50 -0.97", "O 0.27 3.03 1.05", "O 1.83 0.30 1.04", "O -1.40 0.26 1.08", "O 0.18 1.16 -1.14", "O 1.76 -1.70 -1.23", "Ga -1.45 -1.68 1.06", "O 0.30 1.23 3.06", "In 0.26 -2.70 -2.44", "O 0.16 -2.66 1.11", "In -1.46 0.29 -2.33", "O 0.20 -0.71 -3.34", "Zn 1.87 -1.69 0.78", "In 1.88 0.23 -2.21"], "next_state_found": {"method": "HSE06", "higher_by_eV": {"HSE06": 0.03}, "net_spin_μB": 0, "structure": "One Ga lies on a 5-fold site of Zn, with 5 O at 1.86 to 2.30 Å. One H lies between the sites, with 1 O at 0.97 Å. Those two atoms are 3.03 Å apart."}}, {"method": "HSE06", "charge": 1, "stable_for_fermi_levels_eV": null, "net_spin_μB": 1, "structure": "One H lies between the sites, with 1 Zn at 2.03 Å, 6 O at 2.07 to 2.39 Å and 2 Ga at 2.21 to 2.22 Å. One Ga lies on a 5-fold site of Zn, with 5 O at 1.87 to 2.27 Å and 1 H at 2.22 Å. Those two atoms are 2.22 Å apart. Its largest moments, in μB, are 0.62 on H.", "energy_eV": {"HSE06": -481.013}, "of_which_Kumagai_Oba_correction_eV": 0.163}, {"method": "HSE06", "charge": 0, "stable_for_fermi_levels_eV": null, "net_spin_μB": 0, "structure": "One H lies between the sites, with 2 Ga at 1.75 to 1.76 Å and 1 Zn at 1.88 Å. One Ga lies on a 5-fold site of Zn, with 1 H at 1.76 Å and 5 O at 1.93 to 2.22 Å. Those two atoms are 1.76 Å apart.", "energy_eV": {"HSE06": -479.291}, "of_which_Kumagai_Oba_correction_eV": 0}], "search": {"charges_tried": [-2, -1, 0, 1, 2], "r2SCAN_relaxations_in_the_small_cell": 290, "r2SCAN_relaxations_in_the_main_cell": 23, "HSE06_relaxations": 8}, "host_crystal": {"lattice": "relaxed in r²SCAN", "primitive_cell_Å": ["6.6339 0.0247 0.0277", "-1.6478 2.8541 0.0000", "1.6985 0.9806 8.6079"], "atoms_Å": ["Ga 1.6543 2.8578 0.0470", "In 1.6927 2.8800 5.5759", "Ga 0.0327 1.9216 2.4968", "O 1.6350 2.8467 2.2002", "O 0.0520 1.9327 0.3436", "O 6.6606 1.9428 4.4664", "O 5.0066 0.9878 6.7130", "Zn 1.6929 0.9774 8.5639", "In 5.0097 2.8923 5.5897", "Zn 3.3403 1.9285 2.5878", "O 5.0529 2.9173 2.3209", "O 3.2680 1.8868 0.2505", "O 3.3670 1.9440 4.5695", "O 1.6662 0.9620 6.5822"], "static_permittivity_in_r2SCAN_xx_yy_zz": [9.2, 9.1, 17.2], "supercells": {"small": {"atoms": 84, "nearest_image_Å": 9.9}, "main": {"atoms": 168, "nearest_image_Å": 13.2, "matrix": [[-2, -3, 1], [0, 3, -1], [-1, -3, -1]], "k_point": [0.147, 0.187, -0.292]}, "large": {"atoms": 336, "nearest_image_Å": 17.3}}}, "run_times": ["search of many r²SCAN relaxations, four at a time, in the small cell, 9 runs (84 to 85 atoms): 394 to 1,902 s each on 16 vCPUs (AMD EPYC).", "r²SCAN relaxation, in the main cell, 24 runs: 77 to 293 s each on 8 vCPUs (AMD EPYC, Intel Xeon).", "HSE06 band edges, in the primitive cell (14 atoms): 20 s on 32 vCPUs (AMD EPYC).", "r²SCAN band edges, in the primitive cell, 2 runs (14 atoms): 8 to 75 s each on 32 vCPUs (AMD EPYC).", "HSE06 relaxation, in the main cell, 9 runs: 7 to 17 s each on one H100.", "r²SCAN relaxation, in the large cell: 64 s on 32 vCPUs (AMD EPYC).", "r²SCAN relaxation, in the large cell, 2 runs: 7 s each on one H100.", "PBE0 relaxation, in the main cell, 3 runs: 7 s each on one H100.", "PBE0 band edges, in the primitive cell (14 atoms): 19 s on 32 vCPUs (AMD EPYC)."]}